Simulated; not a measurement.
{"formula": "CaMo2O4", "space_group": "Cmcm", "property": "a calculation that gave no result", "of": {"calculation": "magnetocrystalline anisotropy", "settings": {"functional": "r2SCAN", "self-consistent": false}}, "method": {"name": "magnetocrystalline anisotropy, for the crystal as relaxed in r²SCAN+U (U = 2.7 eV on Mo)", "program": "dft"}, "notes": ["The remaining notes are on the crystal's structure and ground state.", "The gap in r²SCAN+U may be too narrow, but a U on Mo or W can also open a gap in a crystal that is really a metal.", "r²SCAN+U can choose the wrong magnetic order, or give one to a crystal that really has none."], "caution": "The crystal's structure or ground state is in some doubt; see the notes after the results.", "structure": {"cell": {"a": 3.128, "b": 10.342, "c": 10.38}, "sites": [["Ca", "4c", 0, 0.1157, 0.25], ["Mo", "8f", 0, 0.3685, 0.0698], ["O", "4a", 0, 0, 0], ["O", "4c", 0, 0.457, 0.25], ["O", "8f", 0, 0.2673, 0.6121]], "relaxed_in": "r²SCAN+U (U = 2.7 eV on Mo)", "starting_structure": "a calculated one from the Materials Project"}, "ground_state": {"method": "r²SCAN+U", "program": "dft", "energy_above_hull_meV_per_atom": 31, "magnetic_order": "antiferromagnetic"}, "notes_on_the_results": {"notes": ["The anisotropy is not settled, since second variation couldn't be solved, and self-consistent runs alone aren't made for an order of so low a symmetry. The finest k-mesh has 40 points, with a smearing of 0.05 eV.", "The remaining notes are on the crystal's structure and ground state.", "The crystal lies 31 meV per atom above another structure of this formula, one from the Materials Project in space group Pnma.", "In its magnetic order, a distortion strains the crystal by up to 0.3% and shifts atoms by up to 0.02 Å, which is averaged out in the structure that is given.", "A U works against bonds between atoms of Mo or W, and favours moments in their place. In this crystal, atoms of Mo or W have moments, and their polyhedra share edges or faces. Not all such neighbours really bond. But if these do, their moments, their couplings and the gap may be false, and a form with shorter bonds may be more stable. An oxide may also seem much more stable than it is: of 36 with such moments, the U lowered the energy above the hull in 28, and by over 100 meV per atom in 11."]}, "run_times": {"this_calculation": ["r²SCAN single point with force-theorem magnetic anisotropy, stopped by an error (28 atoms, 40 k-points, spin-polarised): 44 s on 16 vCPUs (AMD EPYC).", "r²SCAN single point (28 atoms, 40 k-points, spin-polarised): 14 s on 16 vCPUs (AMD EPYC).", "pymatgen, Ewald sums of magnetic dipoles: 1 s on 4 vCPUs (AMD EPYC).", "Together these used 16 vCPU-minutes."]}}